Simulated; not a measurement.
{"formula": "Y2NiGe6", "space_group": "Amm2", "property": "Bader charges", "method": {"name": "r²SCAN, with Bader's analysis of the density", "program": "our DFT code", "known_error": "In our tests on over 100 crystals, our DFT code's and VASP's mean charges of an element differed by 0.01 e in the median, and by about 0.3 e at most, in perchlorates, where our DFT code's match a calculation with all the electrons."}, "notes": ["Sites are numbered by element in the order of the structure's list, and are given only where an element's atoms differ by 0.05 e or more.", "A Bader charge is not an oxidation state: in a salt it's usually smaller, and in an alloy it also counts how the atoms share the space.", "Our own script averages the atoms' charges, and gives any maximum of the density on a bond between two like atoms of a non-metal or metalloid to those atoms.", "Electrons between the atoms, as in an electride, count as an atom's unless the density has a maximum there."], "values": {"mean_charges_e": {"Y": 1.66, "Ni": -0.59, "Ge": -0.45}, "charges_of_unlike_sites_e": {"Y1": 1.69, "Y2": 1.62, "Ge1": -0.14, "Ge2": -0.3, "Ge3": -0.09, "Ge4": -0.31, "Ge5": -0.93, "Ge6": -0.95}, "mean_basin_volumes_Å3": {"Y": 15.5, "Ni": 14.3, "Ge": 21.2}}, "structure": {"cell": {"a": 4.046, "b": 3.974, "c": 21.409}, "sites": [["Y", "2a", 0, 0, 0], ["Y", "2a", 0, 0, 0.3341], ["Ni", "2b", 0.5, 0, 0.5576], ["Ge", "2a", 0, 0, 0.6133], ["Ge", "2a", 0, 0, 0.7285], ["Ge", "2b", 0.5, 0, 0.1139], ["Ge", "2b", 0.5, 0, 0.2298], ["Ge", "2b", 0.5, 0, 0.4506], ["Ge", "2b", 0.5, 0, 0.878]], "relaxed_in": "r²SCAN", "starting_structure": "a calculated one from the Materials Project"}, "ground_state": {"method": "r²SCAN", "program": "our DFT code", "energy_above_hull_meV_per_atom": 24, "magnetic_order": "none"}, "run_times": {"this_property": ["Our DFT code, r²SCAN single point with Bader charges (9 atoms, 560 k-points): 71 s on 4 vCPUs (AMD EPYC)."]}}